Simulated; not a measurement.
{"formula": "Sc3Sn", "space_group": "P6_3/mmc", "property": "orbital make-up of the electronic states", "method": {"name": "r²SCAN, with Löwdin's projections of the states", "program": "our DFT code", "known_error": "In our tests on 61 crystals, our DFT code and VASP agreed within 0.05 eV on a centre and 1 point on a share nine times in ten, but another choice of orbitals often changes a share by 10 to 60% of itself, and typically moves a centre by 0.1 eV, or by 0.3 for an early metal's d and 0.7 for a metal's p."}, "notes": ["Our DFT code projects the states on free atoms' orbitals, made orthogonal by Löwdin's method, and our own script averages over energy, so counts and shares are approximate.", "A shell's centre is the mean energy of the middle 80% of its filled states, over all its element's atoms, and its marks are the means around their 10% and 90% points. Its count includes its share of the bonds, so a formally empty shell has one too.", "Energies are from the Fermi level, and states are counted down to −17 eV. A shell may have gaps between its marks, so its centre is a mean and needn't be a level. Weight in a distant band can pull a mark far out, and the centre too.", "Densities of states are of both spins, and are converged to about 5%, except beside narrow peaks and in dips. Those at the Fermi level are averaged over about 0.1 eV, so beside a steep edge they take in its tail.", "The rest of the states lies in shells that aren't named, such as most elements' outer s, or in no orbital, as between the atoms. Most metals' empty p shells aren't projected on, so their neighbours' counts and shares take in part of that weight.", "The d shell of Sc is wide enough to take in part of the neighbours' states, so its weight in the filled states and at the Fermi level can be too high.", "These states are calculated without spin–orbit coupling, which would split Sn 5p.", "The remaining notes are on the crystal's structure and ground state.", "r²SCAN can give a metal moments that are too large, or that the real one lacks, and can choose the wrong order."], "caution": "The crystal's structure or ground state is in some doubt; see the notes after the results.", "values": {"filled_shells": {"Sc 3d": {"electrons_per_atom": 1.9, "centre_eV": -1.42, "lower_mark_eV": -3.8, "upper_mark_eV": -0.3}, "Sn 5s": {"electrons_per_atom": 1.4, "centre_eV": -8.1, "lower_mark_eV": -8.7, "upper_mark_eV": -6.1}, "Sn 5p": {"electrons_per_atom": 3.5, "centre_eV": -2.81, "lower_mark_eV": -4.3, "upper_mark_eV": -1.6}}, "states_at_the_fermi_level_per_eV_per_atom": 0.49, "mean_states_per_eV_per_atom_in_ranges_from_the_fermi_level": {"−1.5 to 0 eV": 0.65, "−0.3 to 0 eV": 0.45, "0 to 0.3 eV": 0.87, "0 to 1.5 eV": 1.23}, "shares_at_the_fermi_level_percent": {"Sc 3d": 84, "Sn 5p": 5, "the rest": 10}, "states_at_the_fermi_level_per_eV_per_atom_of_its_element": {"Sc 3d": 0.55, "Sn 5s": 0.003, "Sn 5p": 0.11}}, "structure": {"cell": {"a": 6.364, "c": 5.197}, "sites": [["Sc", "6h", 0.8309, 0.6618, 0.25], ["Sn", "2c", "1/3", "2/3", 0.25]], "relaxed_in": "r²SCAN", "starting_structure": "a calculated one from the Materials Project"}, "ground_state": {"method": "r²SCAN", "program": "our DFT code", "energy_above_hull_meV_per_atom": 0, "magnetic_order": "ferromagnetic"}, "notes_on_the_results": {"notes": ["Within 1.5 eV of the Fermi level the density of states, per eV and atom and averaged over about 0.1 eV, is highest (1.66) at +0.65 eV. Within 1.5 eV of the Fermi level it is lowest (0.42) at −0.10 eV.", "The remaining notes are on the crystal's structure and ground state.", "Learned potentials relaxed some other structures of this formula and put them higher, and DFT didn't calculate them, so one may still be lower."]}, "run_times": {"this_property": ["Our DFT code, r²SCAN single point with density of states (8 atoms, 7×7×7 k-mesh, 1,872-point k-mesh for the density of states, spin-polarised): 20 s on 16 vCPUs (AMD EPYC)."]}}